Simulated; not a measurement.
{"formula": "Ba4Cu3Ge20", "space_group": "Pm-3n", "property": "relaxed structure and ground state", "method": {"name": "r²SCAN0", "program": "dft", "in_general": "The crystal is relaxed with density functional theory in a plane-wave PAW code, using r²SCAN0, a hybrid of r²SCAN with a quarter of exact exchange, with spin. DFT starts from a learned potential's guess (PET-MAD or PET-OMat) where that lies near the starting structure, and from the starting structure too where the guess goes far. A few collinear magnetic orders are tried wherever a moment survives, and the relaxation keeps the starting symmetry unless such an order lowers it. All this is at 0 K, for perfectly ordered crystals, without zero-point energy, spin–orbit coupling, a Hubbard U or long-range dispersion forces. Here r²SCAN relaxes each crystal first and searches its magnetic orders. r²SCAN0 then relaxes it again on a coarser k-mesh, and its energy is corrected to the usual mesh by the change that r²SCAN shows between the two. In HSE06, where we tested it, that leaves an error of about 2 meV per atom in an insulator, and up to 20 in a metal. Where both functionals give a crystal no moments and a gap of over 0.15 eV, and r²SCAN shows that the coarser mesh displaces its structure, that is corrected in the same way."}, "notes": ["r²SCAN0 began from r²SCAN's result, and ran on a coarser k-mesh. Its energy is corrected to the usual mesh by the change that r²SCAN shows between the two, which in a metal leaves it uncertain by 5 to 20 meV per atom."], "structure": {"cell": {"a": 10.653}, "sites": [["Ba", "2a", 0, 0, 0], ["Ba", "6c", 0.25, 0, 0.5], ["Cu", "6d", 0.25, 0.5, 0], ["Ge", "16i", 0.1831, 0.1831, 0.1831], ["Ge", "24k", 0, 0.1192, 0.3143]], "relaxed_in": "r²SCAN0", "starting_structure": "a measured one from the Crystallography Open Database", "before_relaxation": {"space_group": "Pm-3n", "cell": {"a": 10.676}, "sites": [["Ba", "2a", 0, 0, 0], ["Ba", "6c", 0.25, 0, 0.5], ["Cu", "6d", 0.25, 0.5, 0], ["Ge", "16i", 0.1832, 0.1832, 0.1832], ["Ge", "24k", 0, 0.1194, 0.3148]]}}, "values": {"volume_Å3_per_atom": 22.39, "density_g_per_cm3": 6.02, "formation_energy_eV_per_atom": -0.312, "band_gap_eV": 0.0, "magnetic_order": "none"}, "measured": ["Measured at an unlisted temperature: a = 10.676 Å (Johnsen et al., Chemistry of Materials 18, 4633, 2006; COD 4002394). The relaxed volume is 0.6% smaller. In the measured cell, the relaxed fractional coordinates put every atom within 0.01 Å of its measured place."], "notes_on_the_results": {"notes": ["Relaxed Ba₄Cu₃Ge₂₀: space group Pm-3n, 54 atoms in the primitive cell, 22.39 Å³ per atom, 6.02 g/cm³", "Neighbours: Ba1 has 20 Ge (8 at 3.38 and 12 at 3.58 Å). Ba2 has 20 Ge (8 at 3.55, 8 at 3.96 and 4 at 4.11 Å) and 4 Cu at 3.77 Å. Cu has 4 Ge at 2.42 Å and 4 Ba at 3.77 Å. Ge1 has 4 Ge (1 at 2.47 and 3 at 2.49 Å), 4 Ba (1 at 3.38 and 3 at 3.96 Å) and 3 Cu at 3.96 Å [9 more Ge at 3.90 to 4.02 Å]. Ge2 has 1 Cu at 2.42 Å, 3 Ge (2 at 2.49 and 1 at 2.54 Å) and 4 Ba (2 at 3.55, 1 at 3.58 and 1 at 4.11 Å) [7 more Ge at 3.95 to 4.02 Å].", "Formation energy: −0.312 eV per atom, from bcc Ba (space group Im-3m), fcc Cu (space group Fm-3m) and Ge (space group Fd-3m).", "Magnetism: no moments.", "r²SCAN had relaxed the crystal to 22.60 Å³ per atom.", "Band gap (r²SCAN0): none, so it is a metal."]}, "run_times": {"this_calculation": ["The learned potential PET-MAD, first guess at the structure, which DFT may not use (54 atoms): 14 s on 4 vCPUs (AMD EPYC).", "r²SCAN single point, 3 runs (54 atoms): from 22 s (5×5×5 k-mesh) to 31 s (3×3×3 k-mesh, spin-polarised) on 16 vCPUs, summing to 83 s.", "r²SCAN single point (54 atoms, 4 k-points): 21 s on 4 vCPUs (AMD EPYC).", "r²SCAN relaxation (54 atoms, 32 k-points, 4 steps): 24 s on 16 vCPUs (AMD EPYC).", "r²SCAN0 relaxation (54 atoms, 4 k-points, 4 steps): 10 min on 32 vCPUs (AMD EPYC).", "Together these used 5.9 vCPU-hours."]}}